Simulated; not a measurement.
{"formula": "Ni3Al", "space_group": "Pm-3m", "property": "sound speeds, the Debye temperature, and rough estimates of the thermal conductivity", "method": {"name": "Christoffel's equation for sound, starting from the crystal as relaxed in LAK", "program": "VASP 6.6.1", "run_in": "LAK", "by_quantity": ["Debye temperature, longitudinal speed of sound, transverse speed of sound: LAK, from the elastic constants"], "in_general": "The elastic constants, from strained cells in the ground state's own method, give the speeds and the Debye temperature. Cahill's model gives the conductivity of a glass, and Slack's formula a rough one for the crystal, with no scattering calculated and the anharmonicity guessed from Poisson's ratio. In our test on 51 measured crystals, with r²SCAN's elastic constants, Slack's was typically off by a factor of 2.6, either way. The ground state's own program gives the stresses. Our own scripts fit the elastic constants to them, and apply the published formulas."}, "structure": {"cell": {"a": 3.584}, "sites": [["Ni", "3c", 0, 0.5, 0.5], ["Al", "1a", 0, 0, 0]], "relaxed_in": "LAK", "starting_structure": "a calculated one from the Materials Project"}, "values": {"longitudinal_sound_speed_of_a_polycrystal_in_km/s": 6.33, "shear_sound_speed_of_a_polycrystal_in_km/s": 3.51, "Debye_mean_of_the_sound_speeds_in_km/s": 3.83, "highest_sound_speed_in_any_direction_in_km/s": 6.97, "lowest_sound_speed_in_any_direction_in_km/s": 2.56, "acoustic_impedance_of_a_polycrystal_in_MRayl": 46.3, "Debye_temperature_from_the_elastic_constants_in_K": 505, "least_lattice_thermal_conductivity_at_300_K_by_Cahill's_model_in_W/(m_K)": 1.21, "lattice_thermal_conductivity_at_300_K_by_Slack's_formula_in_W/(m_K)": null}, "notes_on_the_results": {"notes": ["Sound, from the elastic constants by VASP's LAK: in a polycrystal 6.33 km/s lengthwise and 3.51 in shear, from a bulk modulus of 173 GPa, a shear modulus of 90.0 GPa and a density of 7.33 g/cm³. Its acoustic impedance is 46.3 MRayl.", "The three waves' speeds in km/s are 5.69, 4.32 and 4.32 along a. Over all directions they range from 2.56 to 6.97.", "Debye temperature: 505 K, from a mean speed of 3.83 km/s, which is over the single crystal's directions and weights the slowest waves most.", "Cahill's model gives 1.21 W/(m K) at 300 K for the conductivity that its lattice would have as a glass, which is roughly the least that it could have.", "In LAK it is a metal, whose electrons carry and scatter heat, so Slack's estimate is left out."]}, "run_times": {"this_calculation": ["The learned potential PET-OMat, finite-difference Hessian to precondition DFT's relaxation, 3 runs (4 atoms): 1 to 2 s each on 4 vCPUs (AMD EPYC), summing to 5 s.", "VASP, LAK relaxation in a fixed cell for the elastic constants, 2 runs (4 atoms, 21×21×21 k-mesh, spin-polarised, 1 step): 20 to 22 min each on 32 vCPUs.", "VASP, LAK relaxation in a fixed cell for the elastic constants (4 atoms, 21×21×21 k-mesh, spin-polarised, 1 step): 4.7 min on 16 vCPUs (AMD EPYC).", "Together these used 24 vCPU-hours."]}}